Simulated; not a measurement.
{"title": "The resistivity that dilute Cl adds to PdSi", "method": "Plane-wave PAW DFT in our DFT code, at 570 eV with a Fermi–Dirac smearing of 0.1 eV. In a small cell of 64 sites, r²SCAN relaxed each defect from one or more shaken starts with no symmetry, and the lowest end was searched for lower electronic and magnetic states in each functional but LAK, which is run without spin, and only where r²SCAN finds no moment. A moment that gains under 0.01 eV is dropped. That form, and up to two within 0.2 eV of it, were then relaxed with their symmetry held in a large cell of 192 sites at the crystal's own lattice, which chose between them. The resistivity is that of a lone defect in the infinite metal, to all orders in the large cell's self-consistent potential (on 3×3×3 k-points), and is averaged over its equivalent sites and orientations. One at.% is one defect for each 100 of the crystal's atoms. Between the sites, a separate search in that small cell began from the host's own relaxed interstitials, with the guest in the place of a neighbouring host atom. Up to five of its lowest new ends were further starts, and were ranked in the large cell too. One is taken if it's lower by about 0.02 eV or more. At the Pd site, a separate search in that small cell began with the guest in holes beside the empty site, or in the place of an unlike neighbour that had moved onto it. A few of its lowest new ends were further starts, and were ranked in the large cell too. One is taken if it's lower by about 0.02 eV or more. At the Pd site, a lower form of another sort, with the guest well off that site or a host atom off its own, is given separately, as a pair. Its gain is from the final runs, while the energies of the next lowest ends are the relaxations', so the two can differ. PBEsol, RPBE and LAK take the same structure, scaled to their own volume of the crystal. It's the cold, dilute limit, with no phonons, clusters or Kondo effect, and with no spin–orbit coupling unless that is named.", "our tests": "In our r²SCAN tests on about ten symmetric defects in six good metals, a denser mesh or a smearing of 0.04 eV changed the resistivity by at most 2%, and a cell of half the size by at most 4% (or 5% for one very weak scatterer). On 28 impurities' places, about twice as many fresh starts of the same kinds found nothing lower by more than about 0.01 eV, but other kinds of start often did. The functionals' spread is no bound on the error. Every guest between the sites also had a separate search, which began with it in a host atom's place. That found a lower form for about one in twelve, all in compounds, and their records give that form or tell of it. About half of all the guests between the sites also had a wider search in VASP, which led to a form lower than ours for about 4% of them, so some of the rest probably have one too. Where H, B, C, N, O, F, P, S, Cl or Ar stands for a host atom, it was also searched from farther off that site. That found a lower form or pair at about one site in five, as their records say. Other guests had that search only in a few roomy hosts. About 600 of the searched sites also had a wider search in VASP, which led to a still lower form or pair at about 4% of them, so some of the rest probably have one too.", "lab check": "This method passed its lab check on elemental metals. The main method differed from the measured residual resistivities of 67 solutes and vacancies, in 12 elemental metals, by 30% on average, where our limit for passing is 35%. The 6 vacancies were off by a factor of 1.6 on average (5 too high), and the 12 solutes in cobalt by a factor of 1.6 on average (11 too low). The worst was a magnetic solute, too low by a factor of 4.9 in r²SCAN, but within a quarter in three other functionals. The main method differed from 6 less certain values, among them Ru's only two, by a factor of 2.3 on average. We found no measurement for Rh, Ir or a compound.", "host": {"formula": "PdSi", "structure": "MnP type", "space group": "Pnma (62)", "a, b and c in r²SCAN, Å": [5.583, 3.447, 6.136]}, "defects": [{"defect": "Cl as an extra atom that has pushed Si off its site", "the added resistivity in the dilute limit, in µΩ·cm per at.%, as a mean over directions": {"r²SCAN": 50.8, "PBEsol": 50.6, "RPBE": 52.4, "LAK": 51.9}, "the methods' range, as % of their mean": 4, "that resistivity along each axis, in r²SCAN": {"a": 36.4, "b": 58.3, "c": 57.8}, "that resistivity from the small cell, in r²SCAN": {"relaxed": 51.8}, "the relaxed defect, in r²SCAN": {"nearest atoms' distances from it, Å (and those of their sites in the perfect crystal)": ["1 Pd at 2.51 (2.46)", "1 Si at 2.64 (0.35)", "2 Pd at 2.72 (2.48)", "2 Pd at 2.90 (2.71)", "2 Si at 2.98 (2.91)", "1 Pd at 3.04 (2.09)"], "largest move of a host atom, Å": 2.99, "its distance from the nearest site, which is Si's, Å": 0.35, "host atoms that moved over 1 Å": ["Si by 2.99 Å, to 0.61 Å from the nearest site, which is Pd's", "Pd by 2.10 Å, to 1.90 Å from the nearest site, which is Si's"], "swelling of the crystal at a fixed number of sites, Å³, from the stress": 29.0, "Bader charge, e": -0.56, "host atoms' median Bader charges, e": {"Si": 0.62, "Pd": -0.62}}, "search": {"starts": 5, "of which ended in this form": 1, "next lowest ends, in r²SCAN": [{"eV higher, in the large cell": 0.13, "nearest atoms": {"Pd": 5, "Si": 1}, "shortest distance, Å": 2.48}, {"eV higher, in the small cell": 0.67, "nearest atoms": {"Si": 1, "Pd": 3}, "shortest distance, Å": 2.14}]}, "doubts": ["Some of these results are doubtful; see the notes after them."], "notes_on_the_results": {"doubts": ["A host atom has moved 2.99 Å from its site, so the method is less reliable for it."]}}, {"defect": "Cl on the Si site", "the added resistivity in the dilute limit, in µΩ·cm per at.%, as a mean over directions": {"r²SCAN": 38.6, "PBEsol": 38.6, "RPBE": 39.7, "LAK": 39.0}, "the methods' range, as % of their mean": 3, "that resistivity along each axis, in r²SCAN": {"a": 31.6, "b": 36.0, "c": 48.2}, "that resistivity from the small cell, in r²SCAN": {"relaxed": 38.8, "with the host's atoms left on their sites": 35.9}, "the relaxed defect, in r²SCAN": {"nearest atoms' distances from it, Å (and those of their sites in the perfect crystal)": ["1 Pd at 2.51 (2.24)", "2 Pd at 2.58 (2.38)", "1 Pd at 2.77 (2.69)", "2 Pd at 2.78 (2.59)", "2 Si at 3.06 (3.00)"], "largest move of a host atom, Å": 0.29, "distance from the site's middle, Å": 0.31, "swelling of the crystal at a fixed number of sites, Å³, from the stress": 9.8, "Bader charge, e": -0.53, "host atoms' median Bader charges, e": {"Si": 0.62, "Pd": -0.62}}, "search": {"starts": 2, "of which ended in this form": 2}}, {"defect": "Cl bound to a vacancy on the Pd site", "the added resistivity in the dilute limit, in µΩ·cm per at.%, as a mean over directions": {"r²SCAN": 37.9, "PBEsol": 38.3, "RPBE": 38.0, "LAK": 37.7}, "the methods' range, as % of their mean": 2, "that resistivity along each axis, in r²SCAN": {"a": 32.4, "b": 39.5, "c": 42.0}, "that resistivity from the small cell, in r²SCAN": {"relaxed": 37.7, "with the host's atoms left on their sites": 31.8}, "the relaxed defect, in r²SCAN": {"nearest atoms' distances from it, Å (and those of their sites in the perfect crystal)": ["1 Si at 2.13 (1.54)", "2 Pd at 2.48 (2.19)"], "largest move of a host atom, Å": 0.62, "distance from the site's middle, Å": 1.11, "swelling of the crystal at a fixed number of sites, Å³, from the stress": 12.7, "Bader charge, e": -0.77, "host atoms' median Bader charges, e": {"Si": 0.62, "Pd": -0.62}}, "search": {"starts": 3, "of which ended in this form": 1, "next lowest ends, in r²SCAN": [{"eV higher, in the large cell": 0.32, "nearest atoms": {"Si": 3, "Pd": 1}, "shortest distance, Å": 2.3}, {"eV higher, in the small cell": 0.72, "nearest atoms": {"Si": 3, "Pd": 1}, "shortest distance, Å": 2.2}]}, "doubts": ["Some of these results are doubtful; see the notes after them."], "notes_on_the_results": {"doubts": ["In r²SCAN it's only metastable, since the same atoms are 0.60 eV lower as a pair: Cl at a vacancy of Si, near Si on the Pd site."]}}], "lower pairs": [{"defect": "Cl at a vacancy of Si, near Si on the Pd site", "the added resistivity in the dilute limit, in µΩ·cm per at.%, as a mean over directions": {"r²SCAN": 47.1, "PBEsol": 47.1, "RPBE": 48.8, "LAK": 48.0}, "the methods' range, as % of their mean": 4, "its energy less that of Cl bound to a vacancy on the Pd site, which has the same atoms, eV": {"r²SCAN": -0.6, "PBEsol": -0.34, "RPBE": -0.52}, "that resistivity along each axis, in r²SCAN": {"a": 36.6, "b": 49.8, "c": 55.0}, "that resistivity from the small cell, in r²SCAN": {"relaxed": 47.7}, "the relaxed defect, in r²SCAN": {"nearest atoms' distances from it, Å (and those of their sites in the perfect crystal)": ["1 Si at 2.23 (0.93)", "2 Pd at 2.51 (2.28)", "1 Pd at 2.72 (2.64)"], "largest move of a host atom, Å": 3.05, "distance from the site's middle, Å": 1.56, "its distance from the nearest site, which is Si's, Å": 0.93, "host atoms that moved over 1 Å": ["Si by 3.05 Å, to 0.74 Å from the nearest site, which is Pd's"], "swelling of the crystal at a fixed number of sites, Å³, from the stress": 15.0, "Bader charge, e": -0.67, "host atoms' median Bader charges, e": {"Si": 0.62, "Pd": -0.62}}, "search": {"starts": 3, "of which ended in this form": 1}, "doubts": ["Some of these results are doubtful; see the notes after them."], "notes_on_the_results": {"doubts": ["A host atom has moved 3.05 Å from its site, so the method is less reliable for it."]}}], "where it sits": {"about": "Each place's energy over the lowest one's, in eV, with any host atom that it replaces returned to the crystal. Vibrations are left out, and this doesn't say how much dissolves. Those of the lower pairs that have a displaced host atom are left out of all this, and can be the lowest near a bound. The energies depend on the host's chemical potentials, and are given at the two outer bounds, where one of its own point defects costs nothing. A compound that forms a second phase first can stop an eV or more short of either. A functional is left out if those defects lack it, or if in it they would form by themselves. A place that is lowest at both bounds is lowest at any composition, and otherwise these don't settle it.", "at the bound that is rich in Pd": {"as an extra atom that has pushed Si off its site": {"r²SCAN": 2.56, "PBEsol": 2.66, "RPBE": 2.22}, "on the Si site": {"r²SCAN": 0.0, "PBEsol": 0.0, "RPBE": 0.0}, "bound to a vacancy on the Pd site": {"r²SCAN": 2.52, "PBEsol": 2.5, "RPBE": 2.19}}, "at the bound that is rich in Si": {"as an extra atom that has pushed Si off its site": {"r²SCAN": 1.55, "PBEsol": 1.76, "RPBE": 1.38}, "on the Si site": {"r²SCAN": 0.5, "PBEsol": 0.7, "RPBE": 0.5}, "bound to a vacancy on the Pd site": {"r²SCAN": 0.0, "PBEsol": 0.0, "RPBE": 0.0}}, "halfway between those": {"as an extra atom that has pushed Si off its site": {"r²SCAN": 1.8, "PBEsol": 1.86, "RPBE": 1.55}, "on the Si site": {"r²SCAN": 0.0, "PBEsol": 0.0, "RPBE": 0.0}, "bound to a vacancy on the Pd site": {"r²SCAN": 1.01, "PBEsol": 0.9, "RPBE": 0.84}}}, "series": ["The resistivity of Cl between the sites in conductors for wiring", "The resistivity of foreign atoms between the sites of PdSi", "The resistivity of Cl in place of an atom in conductors for wiring", "The resistivity of foreign atoms on the Si site of PdSi", "The resistivity of foreign atoms on the Pd site of PdSi", "The resistivity of Cl paired with a vacancy or a displaced atom in conductors for wiring"], "structures, in r²SCAN": {"crystal": {"primitive vectors, Å": [[0.0, -3.4474, 0.0], [-5.5831, 0.0, 0.0], [0.0, 0.0, -6.136]], "atoms, Å": ["Si -4.6011 -2.5855 -2.626", "Si -0.982 -0.8618 -3.51", "Si -1.8096 -2.5855 -0.442", "Si -3.7735 -0.8618 -5.6939", "Pd -5.5667 -2.5855 -4.9632", "Pd -0.0164 -0.8618 -1.1728", "Pd -2.7752 -2.5855 -4.2407", "Pd -2.8079 -0.8618 -1.8952"], "supercell, in primitive vectors": [[-3, 2, 0], [-3, -2, 0], [-3, 0, 2]]}, "Cl as an extra atom that has pushed Si off its site": {"place in the crystal, Å": [-4.323, 0.862, -2.836], "nearest atoms, from there": ["Cl 0 0 0", "Pd -1.371 0 -2.102", "Si 1.751 0 -1.981", "Pd 1.469 2.027 1.077", "Pd 1.469 -2.027 1.077", "Pd -1.423 1.832 1.733", "Pd -1.423 -1.832 1.733", "Si -2.304 1.771 -0.66", "Si -2.304 -1.771 -0.66", "Pd 3.042 0 0.066", "Si 2.433 0 2.433", "Si -0.353 3.454 0.215", "Si -0.353 -3.454 0.215", "Si 0.62 1.843 -2.886", "Si 0.62 -1.843 -2.886", "Si 0.481 1.737 3.294", "Si 0.481 -1.737 3.294", "Si -3.061 0 2.386", "Si 3.322 2.187 -0.603", "Si 3.322 -2.187 -0.603", "Pd 1.525 3.606 -1.387", "Pd 1.525 -3.606 -1.387", "Pd -1.248 0 3.995", "Pd -1.237 3.422 -2.134", "Pd -1.237 -3.422 -2.134", "Pd -4.063 0 -1.376"]}, "Cl on the Si site": {"place in the crystal, Å": [-4.601, -2.586, -2.626], "nearest atoms, from there": ["Cl 0.312 0 0.033", "Pd -1.067 0 -2.367", "Pd -1.133 1.849 1.518", "Pd -1.133 -1.849 1.518", "Pd 1.939 0 -1.883", "Pd 1.848 -1.901 0.853", "Pd 1.848 1.901 0.853", "Si -2.013 1.758 -0.883", "Si -2.013 -1.758 -0.883", "Si -0.026 -3.432 0.003", "Si -0.026 3.432 0.003", "Si -2.781 0 2.173", "Si 2.785 0 2.186", "Si 0.776 1.739 3.084", "Si 0.776 -1.739 3.084", "Si 0.816 -1.726 -3.123", "Si 0.816 1.726 -3.123", "Pd -0.967 0 3.785", "Pd -3.774 0 -1.606", "Si 3.625 -1.736 -0.888", "Si 3.625 1.736 -0.888", "Pd 1.82 -3.419 -1.617", "Pd 1.82 3.419 -1.617", "Pd -3.834 1.723 0.734", "Pd -3.834 -1.723 0.734", "Pd -0.969 -3.435 -2.35", "Pd -0.969 3.435 -2.35"]}, "Cl bound to a vacancy on the Pd site": {"place of the site that lost its atom, Å": [-5.567, -2.586, -4.963], "nearest atoms, from there": ["Cl -0.396 0 -1.04", "Si 0.802 0 2.083", "Si -0.965 1.615 1.476", "Si -0.965 -1.615 1.476", "Si 1.902 -1.869 -0.73", "Si 1.902 1.869 -0.73", "Pd 2.74 0 0.647", "Si -2.443 0 -1.61", "Pd -2.904 0 0.816", "Pd 0.084 -1.955 -2.494", "Pd 0.084 1.955 -2.494", "Pd 0.027 -3.403 0.021", "Pd 0.027 3.403 0.021", "Si 0.993 0 -3.852", "Si 3.741 0 -1.622", "Pd -0.042 1.708 3.834", "Pd -0.042 -1.708 3.834", "Si -1.803 -3.459 -1.605", "Si -1.803 3.459 -1.605", "Si -3.836 1.784 -0.677", "Si -3.836 -1.784 -0.677", "Si 0.953 -3.444 2.366", "Si 0.953 3.444 2.366", "Pd 2.731 -1.712 3.043", "Pd 2.731 1.712 3.043", "Pd -2.777 3.46 0.73", "Pd -2.777 -3.46 0.73"]}, "Cl at a vacancy of Si, near Si on the Pd site": {"place of the site that lost its atom, Å": [-5.567, -2.586, -4.963], "nearest atoms, from there": ["Si 0.129 0 0.726", "Cl -0.988 0 -1.202", "Si -0.954 1.872 1.551", "Si -0.954 -1.872 1.551", "Pd 2.57 0 0.623", "Si 1.829 -1.887 -0.763", "Si 1.829 1.887 -0.763", "Pd -2.907 0 0.725", "Si 1.245 0 2.823", "Pd 0.025 -1.914 -2.466", "Pd 0.025 1.914 -2.466", "Pd 0.016 -3.528 -0.024", "Pd 0.016 3.528 -0.024", "Si 0.958 0 -3.822", "Si 3.75 0 -1.601", "Si -1.845 -3.409 -1.618", "Si -1.845 3.409 -1.618", "Si -3.788 1.71 -0.77", "Si -3.788 -1.71 -0.77", "Pd -0.019 1.791 3.877", "Pd -0.019 -1.791 3.877", "Si 0.951 -3.481 2.332", "Si 0.951 3.481 2.332", "Pd -2.775 3.408 0.729", "Pd -2.775 -3.408 0.729", "Pd 2.771 1.692 -3.076", "Pd 2.771 -1.692 -3.076", "Pd -2.921 -1.802 -3.125", "Pd -2.921 1.802 -3.125"]}}, "run_times": ["r²SCAN relaxation of the perfect crystal in our DFT code (8 atoms): 34 s on 8 vCPUs (AMD EPYC).", "r²SCAN relaxations from several starts, without symmetry, in our DFT code, 6 runs (64 to 65 atoms): 347 to 3,412 s each on 16 vCPUs (AMD EPYC, AMD EPYC 9755, Intel Xeon).", "r²SCAN relaxation in our DFT code, 6 runs (192 to 193 atoms): 483 to 1,038 s each on 16 vCPUs (AMD EPYC, AMD EPYC 9R45, Intel Xeon).", "r²SCAN search for lower electronic states in our DFT code, 4 runs (64 to 65 atoms): 600 to 2,330 s each on 16 vCPUs (Intel Xeon).", "PBEsol stresses of the perfect crystal, for its volume, in our DFT code (8 atoms): 67 s on 8 vCPUs (Intel Xeon).", "PBEsol search for lower electronic states in our DFT code, 4 runs (64 to 65 atoms): 167 to 613 s each on 16 vCPUs (AMD EPYC, Intel Xeon, Intel Xeon 6975P-C).", "RPBE stresses of the perfect crystal, for its volume, in our DFT code (8 atoms): 67 s on 8 vCPUs (Intel Xeon).", "RPBE search for lower electronic states in our DFT code, 4 runs (64 to 65 atoms): 192 to 1,192 s each on 16 vCPUs (AMD EPYC, Intel Xeon).", "r²SCAN residual resistivity in our DFT code, 10 runs (64 to 193 atoms): 84 to 929 s each on 16 vCPUs (AMD EPYC, Intel Xeon, Intel Xeon 6975P-C).", "PBEsol residual resistivity in our DFT code, 4 runs (192 to 193 atoms): 290 to 749 s each on 16 vCPUs (AMD EPYC, Intel Xeon).", "RPBE residual resistivity in our DFT code, 4 runs (192 to 193 atoms): 311 to 677 s each on 16 vCPUs (AMD EPYC, Intel Xeon).", "LAK stresses of the perfect crystal, for its volume, in our DFT code (8 atoms): 85 s on 8 vCPUs (AMD EPYC).", "LAK residual resistivity in our DFT code, in which at least one calculation stopped for want of memory, 3 runs: 264 to 798 s each on 16 vCPUs (AMD EPYC, Intel Xeon).", "LAK residual resistivity in our DFT code, 3 runs (192 to 193 atoms): 29 to 30 s each on one H100.", "r²SCAN single point on the perfect supercell in our DFT code, 2 runs (64 to 192 atoms): 23 to 65 s each on 16 vCPUs (AMD EPYC).", "PBEsol single point on the perfect supercell in our DFT code (192 atoms): 40 s on 16 vCPUs (AMD EPYC).", "RPBE single point on the perfect supercell in our DFT code (192 atoms): 39 s on 16 vCPUs (AMD EPYC).", "r²SCAN stresses of the perfect crystal, for its volume, in our DFT code (8 atoms): 58 s on 8 vCPUs (AMD EPYC).", "LAK residual resistivity in our DFT code (192 atoms): 749 s on 16 vCPUs (Intel Xeon 6975P-C)."]}